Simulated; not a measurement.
{"series": "A free film of a compound in the phase monoclinic (P2₁/c) with (-111) faces, 5 layers of cations thick, at its crystal's own lattice, with 1 × (3 O replaced by 2 N) on each face of the cell", "what_changes": "the compound", "about": "These values are gathered from the members' own records, and the series may have further members that aren't given here. A pair of members is compared in the methods that have both. The methods disagree on it if two put it in opposite orders, each by more than any stated margin, and it's otherwise too close to tell if one is within that margin. Signs are counted likewise. A percentage is null where the mean size is within the margin. Agreement between methods doesn't show that they're right.", "quantities": [{"quantity": "the mean surface energy of its two faces, against free NH3 and H2O at 0 K, in J/m²", "methods_and_checks": ["Single points, in VASP unless another code is named, on r²SCAN+rVV10 structures that the learned potential PET-MAD searched, at 0 K with static nuclei. One-shot HSE06 is HSE06's energy and levels on r²SCAN+rVV10's orbitals, without self-consistency. It hasn't been checked against measurements. A search with twice the effort, from another seed, found a lower form, by over 0.02 J/m², in 3 of 34 films with an ending or moved ions that keep their phase. The largest gain was 0.09 J/m², or 8% of their mean surface energy. The records give the forms so found, but a film with no such start may have missed as much."], "members": [{"member": "HfO2", "r²SCAN+rVV10": 3.574, "r²SCAN": 3.301, "PBEsol": 3.033, "LDA": 3.4, "one-shot HSE06": 3.013}, {"member": "ZrO2", "r²SCAN+rVV10": 3.325, "r²SCAN": 3.071, "PBEsol": 2.818, "LDA": 3.187, "one-shot HSE06": 2.826}, {"member": "Hf0.5Zr0.5O2", "r²SCAN+rVV10": 3.424, "r²SCAN": 3.161, "PBEsol": 2.899, "LDA": 3.265, "one-shot HSE06": 2.895}], "agreement": {"margin": 0.02, "all methods": {"on_each_member's_sign": {"agree": 3, "disagree": 0}, "on_each_pair's_order": {"agree": 3, "disagree": 0}}, "r²SCAN against r²SCAN+rVV10": {"on_each_member's_sign": {"agree": 3, "disagree": 0}, "on_each_pair's_order": {"agree": 3, "disagree": 0}, "mean_difference": -0.263, "mean_absolute_difference_as_percent_of_the_mean_size": 7.7, "mean_absolute_difference_in_changes_between_members_as_percent_of_their_mean_size": 7.6}, "PBEsol against r²SCAN+rVV10": {"on_each_member's_sign": {"agree": 3, "disagree": 0}, "on_each_pair's_order": {"agree": 3, "disagree": 0}, "mean_difference": -0.524, "mean_absolute_difference_as_percent_of_the_mean_size": 15.2, "mean_absolute_difference_in_changes_between_members_as_percent_of_their_mean_size": 13.7}, "LDA against r²SCAN+rVV10": {"on_each_member's_sign": {"agree": 3, "disagree": 0}, "on_each_pair's_order": {"agree": 3, "disagree": 0}, "mean_difference": -0.157, "mean_absolute_difference_as_percent_of_the_mean_size": 4.6, "mean_absolute_difference_in_changes_between_members_as_percent_of_their_mean_size": 14.5}, "one-shot HSE06 against r²SCAN+rVV10": {"on_each_member's_sign": {"agree": 3, "disagree": 0}, "on_each_pair's_order": {"agree": 3, "disagree": 0}, "mean_difference": -0.53, "mean_absolute_difference_as_percent_of_the_mean_size": 15.4, "mean_absolute_difference_in_changes_between_members_as_percent_of_their_mean_size": 24.9}}}, {"quantity": "the film's energy over the compound's usual crystal, against free NH3 and H2O at 0 K, in meV per cation", "methods_and_checks": ["Single points, in VASP unless another code is named, on r²SCAN+rVV10 structures that the learned potential PET-MAD searched, at 0 K with static nuclei. One-shot HSE06 is HSE06's energy and levels on r²SCAN+rVV10's orbitals, without self-consistency. It hasn't been checked against measurements. A search with twice the effort, from another seed, found a lower form, by over 0.02 J/m², in 3 of 34 films with an ending or moved ions that keep their phase. The largest gain was 0.09 J/m², or 8% of their mean surface energy. The records give the forms so found, but a film with no such start may have missed as much."], "members": [{"member": "HfO2", "r²SCAN+rVV10": 971.7, "r²SCAN": 897.5, "PBEsol": 824.6, "LDA": 924.4, "one-shot HSE06": 819.2}, {"member": "ZrO2", "r²SCAN+rVV10": 921.0, "r²SCAN": 850.8, "PBEsol": 780.7, "LDA": 882.9, "one-shot HSE06": 782.9}, {"member": "Hf0.5Zr0.5O2", "r²SCAN+rVV10": 939.6, "r²SCAN": 867.3, "PBEsol": 795.5, "LDA": 895.9, "one-shot HSE06": 794.5}], "agreement": {"margin": 3.0, "all methods": {"on_each_member's_sign": {"agree": 3, "disagree": 0}, "on_each_pair's_order": {"agree": 3, "disagree": 0}}, "r²SCAN against r²SCAN+rVV10": {"on_each_member's_sign": {"agree": 3, "disagree": 0}, "on_each_pair's_order": {"agree": 3, "disagree": 0}, "mean_difference": -72.2, "mean_absolute_difference_as_percent_of_the_mean_size": 7.7, "mean_absolute_difference_in_changes_between_members_as_percent_of_their_mean_size": 7.9}, "PBEsol against r²SCAN+rVV10": {"on_each_member's_sign": {"agree": 3, "disagree": 0}, "on_each_pair's_order": {"agree": 3, "disagree": 0}, "mean_difference": -144.0, "mean_absolute_difference_as_percent_of_the_mean_size": 15.2, "mean_absolute_difference_in_changes_between_members_as_percent_of_their_mean_size": 13.4}, "LDA against r²SCAN+rVV10": {"on_each_member's_sign": {"agree": 3, "disagree": 0}, "on_each_pair's_order": {"agree": 3, "disagree": 0}, "mean_difference": -43.0, "mean_absolute_difference_as_percent_of_the_mean_size": 4.6, "mean_absolute_difference_in_changes_between_members_as_percent_of_their_mean_size": 18.1}, "one-shot HSE06 against r²SCAN+rVV10": {"on_each_member's_sign": {"agree": 3, "disagree": 0}, "on_each_pair's_order": {"agree": 3, "disagree": 0}, "mean_difference": -145.0, "mean_absolute_difference_as_percent_of_the_mean_size": 15.4, "mean_absolute_difference_in_changes_between_members_as_percent_of_their_mean_size": 28.4}}}, {"quantity": "the film's gap, in eV", "methods_and_checks": ["Single points, in VASP unless another code is named, on r²SCAN+rVV10 structures that the learned potential PET-MAD searched, at 0 K with static nuclei. One-shot HSE06 is HSE06's energy and levels on r²SCAN+rVV10's orbitals, without self-consistency. The crystals' ionisation energies in HSE06, one-shot or self-consistent, against 9 from photoemission on oxides and GaN: 7% off on average (our mark is 10%), and 3 are too large in size; the changes between them are 71% off (mark 50%), and 24 of 27 go the right way. This missed our marks. A search with twice the effort, from another seed, found a lower form, by over 0.02 J/m², in 3 of 34 films with an ending or moved ions that keep their phase. The largest gain was 0.09 J/m², or 8% of their mean surface energy. The records give the forms so found, but a film with no such start may have missed as much. One-shot gaps are wider than self-consistent ones by 10% in TiO2, 32% in CeO2, and within 5% of them in our other compounds that had both."], "members": [{"member": "HfO2", "r²SCAN+rVV10": 3.52, "one-shot HSE06": 4.39}, {"member": "ZrO2", "r²SCAN+rVV10": 3.79, "one-shot HSE06": 4.81}, {"member": "Hf0.5Zr0.5O2", "r²SCAN+rVV10": 2.87, "one-shot HSE06": 3.69}], "agreement": {"margin": 0.05, "one-shot HSE06 against r²SCAN+rVV10": {"on_each_member's_sign": {"agree": 3, "disagree": 0}, "on_each_pair's_order": {"agree": 3, "disagree": 0}, "mean_difference": 0.903, "mean_absolute_difference_as_percent_of_the_mean_size": 26.6, "mean_absolute_difference_in_changes_between_members_as_percent_of_their_mean_size": 21.7}}}, {"quantity": "the crystal's ionisation energy through the film's faces, as their mean, in eV", "methods_and_checks": ["Single points, in VASP unless another code is named, on r²SCAN+rVV10 structures that the learned potential PET-MAD searched, at 0 K with static nuclei. One-shot HSE06 is HSE06's energy and levels on r²SCAN+rVV10's orbitals, without self-consistency. The crystals' ionisation energies in HSE06, one-shot or self-consistent, against 9 from photoemission on oxides and GaN: 7% off on average (our mark is 10%), and 3 are too large in size; the changes between them are 71% off (mark 50%), and 24 of 27 go the right way. This missed our marks. A search with twice the effort, from another seed, found a lower form, by over 0.02 J/m², in 3 of 34 films with an ending or moved ions that keep their phase. The largest gain was 0.09 J/m², or 8% of their mean surface energy. The records give the forms so found, but a film with no such start may have missed as much. One-shot gaps are wider than self-consistent ones by 10% in TiO2, 32% in CeO2, and within 5% of them in our other compounds that had both."], "members": [{"member": "HfO2", "r²SCAN+rVV10": 6.93, "one-shot HSE06": 7.66}, {"member": "ZrO2", "r²SCAN+rVV10": 6.26, "one-shot HSE06": 6.99}, {"member": "Hf0.5Zr0.5O2", "r²SCAN+rVV10": 6.35, "one-shot HSE06": 7.08}], "agreement": {"margin": 0.05, "one-shot HSE06 against r²SCAN+rVV10": {"on_each_member's_sign": {"agree": 3, "disagree": 0}, "on_each_pair's_order": {"agree": 3, "disagree": 0}, "mean_difference": 0.73, "mean_absolute_difference_as_percent_of_the_mean_size": 11.2, "mean_absolute_difference_in_changes_between_members_as_percent_of_their_mean_size": 0.0}}}, {"quantity": "the energy of the change from the bare film, against free NH3 and H2O at 0 K, in eV for each (3 O replaced by 2 N)", "methods_and_checks": ["Single points, in VASP unless another code is named, on r²SCAN+rVV10 structures that the learned potential PET-MAD searched, at 0 K with static nuclei. One-shot HSE06 is HSE06's energy and levels on r²SCAN+rVV10's orbitals, without self-consistency. It hasn't been checked against measurements. A search with twice the effort, from another seed, found a lower form, by over 0.02 J/m², in 3 of 34 films with an ending or moved ions that keep their phase. The largest gain was 0.09 J/m², or 8% of their mean surface energy. The records give the forms so found, but a film with no such start may have missed as much."], "members": [{"member": "HfO2", "r²SCAN+rVV10": 5.626, "r²SCAN": 5.542, "PBEsol": 5.042, "LDA": 5.447, "one-shot HSE06": 5.119}, {"member": "ZrO2", "r²SCAN+rVV10": 5.436, "r²SCAN": 5.35, "PBEsol": 4.81, "LDA": 5.246, "one-shot HSE06": 4.939}, {"member": "Hf0.5Zr0.5O2", "r²SCAN+rVV10": 5.475, "r²SCAN": 5.39, "PBEsol": 4.863, "LDA": 5.277, "one-shot HSE06": 4.975}], "agreement": {"margin": 0.03, "all methods": {"on_each_member's_sign": {"agree": 3, "disagree": 0}, "on_each_pair's_order": {"agree": 3, "disagree": 0}}, "r²SCAN against r²SCAN+rVV10": {"on_each_member's_sign": {"agree": 3, "disagree": 0}, "on_each_pair's_order": {"agree": 3, "disagree": 0}, "mean_difference": -0.085, "mean_absolute_difference_as_percent_of_the_mean_size": 1.5, "mean_absolute_difference_in_changes_between_members_as_percent_of_their_mean_size": 1.1}, "PBEsol against r²SCAN+rVV10": {"on_each_member's_sign": {"agree": 3, "disagree": 0}, "on_each_pair's_order": {"agree": 3, "disagree": 0}, "mean_difference": -0.607, "mean_absolute_difference_as_percent_of_the_mean_size": 11.0, "mean_absolute_difference_in_changes_between_members_as_percent_of_their_mean_size": 22.1}, "LDA against r²SCAN+rVV10": {"on_each_member's_sign": {"agree": 3, "disagree": 0}, "on_each_pair's_order": {"agree": 3, "disagree": 0}, "mean_difference": -0.189, "mean_absolute_difference_as_percent_of_the_mean_size": 3.4, "mean_absolute_difference_in_changes_between_members_as_percent_of_their_mean_size": 10.0}, "one-shot HSE06 against r²SCAN+rVV10": {"on_each_member's_sign": {"agree": 3, "disagree": 0}, "on_each_pair's_order": {"agree": 3, "disagree": 0}, "mean_difference": -0.501, "mean_absolute_difference_as_percent_of_the_mean_size": 9.1, "mean_absolute_difference_in_changes_between_members_as_percent_of_their_mean_size": 5.3}}}, {"quantity": "the mean surface stress, in N/m", "methods_and_checks": ["Single points, in VASP unless another code is named, on r²SCAN+rVV10 structures that the learned potential PET-MAD searched, at 0 K with static nuclei. One-shot HSE06 is HSE06's energy and levels on r²SCAN+rVV10's orbitals, without self-consistency. It hasn't been checked against measurements. A search with twice the effort, from another seed, found a lower form, by over 0.02 J/m², in 3 of 34 films with an ending or moved ions that keep their phase. The largest gain was 0.09 J/m², or 8% of their mean surface energy. The records give the forms so found, but a film with no such start may have missed as much."], "members": [{"member": "HfO2", "r²SCAN+rVV10": 3.78}, {"member": "ZrO2", "r²SCAN+rVV10": 2.69}, {"member": "Hf0.5Zr0.5O2", "r²SCAN+rVV10": 3.09}]}]}